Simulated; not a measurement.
{"formula": "ScTi2InN", "space_group": "P4/mmm", "property": "plasma frequency and Fermi velocity", "method": {"name": "r²SCAN", "program": "The DFT code and BoltzTraP2 26.3.1", "known_error": "In our tests on 28 metals, its plasma frequencies missed the measured ones by 13% in the median and were mostly too high, most of all in the magnets Fe and FeSn, at 1.7 and 2.6 times the measured."}, "notes": ["BoltzTraP2 interpolated the bands from 1134 irreducible k-points. The sums over the Fermi surface are at 300 K, without spin–orbit coupling. The plasma frequency is Drude's, unscreened. All electrons are taken to have one mean free path λ, which isn't calculated. Correlations that make electrons heavier are left out.", "These are the figures of the magnetic order that is given, and can change much with that order.", "The remaining notes are on the crystal's structure and ground state.", "r²SCAN can give a metal moments that are too large, or that the real one lacks, and can choose the wrong order."], "values": {"plasma_frequency_eV": 2.47, "rms_fermi_velocity_1e5_m_per_s": 2.64, "resistivity_times_mean_free_path_1e-16_ohm_m2": 23.1, "lowest_plasma_frequency_eV": 2.39, "highest_plasma_frequency_eV": 2.5, "resistivity_times_mean_free_path_along_best_axis_1e-16_ohm_m2": 22.9, "resistivity_times_mean_free_path_along_worst_axis_1e-16_ohm_m2": 23.5}, "structure": {"cell": {"a": 4.184, "c": 4.487}, "sites": [["Sc", "1a", 0, 0, 0], ["Ti", "2e", 0, 0.5, 0.5], ["In", "1c", 0.5, 0.5, 0], ["N", "1b", 0, 0, 0.5]], "relaxed_in": "r²SCAN", "starting_structure": "a calculated one from the Alexandria database"}, "ground_state": {"method": "r²SCAN", "program": "dft", "energy_above_hull_meV_per_atom": 43, "magnetic_order": "antiferromagnetic"}, "notes_on_the_results": {"notes": ["The plasma frequency is 2.50 eV in the ab plane and 2.39 along c, with a root mean square of 2.47. On their own k-mesh, these sums have 0.52 states per eV and atom at the Fermi level.", "The resistivity times λ is 22.9 × 10⁻¹⁶ Ω m² in the ab plane and 23.5 along c, with a harmonic mean of 23.1."]}, "run_times": {"this_property": ["r²SCAN single point with band energies, 10 runs (20 atoms, 288 k-points, spin-polarised): from 32 s (bands at 36 k-points) to 1.7 min (bands at 567 k-points) on 16 vCPUs (AMD EPYC), summing to 12 min.", "BoltzTraP2, band interpolation and Boltzmann transport, 5 runs (20 atoms, 24 bands): from 5 s (36 irreducible k-points) to 15 s (1,134 irreducible k-points) on 4 vCPUs (AMD EPYC), summing to 36 s.", "Together these used 3.3 vCPU-hours."]}}